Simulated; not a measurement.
{"formula": "Ti3Cr2Ge3", "space_group": "P6_3/mcm", "property": "plasma frequency and Fermi velocity", "method": {"name": "r²SCAN", "program": "The DFT code and BoltzTraP2 26.3.1", "known_error": "In our tests on 28 metals, its plasma frequencies missed the measured ones by 13% in the median and were mostly too high, most of all in the magnets Fe and FeSn, at 1.7 and 2.6 times the measured."}, "notes": ["BoltzTraP2 interpolated the bands from 864 irreducible k-points. The sums over the Fermi surface are at 300 K, without spin–orbit coupling. The plasma frequency is Drude's, unscreened. All electrons are taken to have one mean free path λ, which isn't calculated. Correlations that make electrons heavier are left out.", "These are the figures of the magnetic order that is given, and can change much with that order.", "The remaining notes are on the crystal's structure and ground state.", "r²SCAN puts the magnetic metals Cr, Fe and Co too low in energy beside many of their compounds, so one that has been made can seem unstable, most of all where that element is among its competing phases.", "r²SCAN can give a metal moments that are too large, or that the real one lacks, and can choose the wrong order."], "values": {"plasma_frequency_eV": 1.68, "rms_fermi_velocity_1e5_m_per_s": 1.27, "resistivity_times_mean_free_path_1e-16_ohm_m2": 25.2, "lowest_plasma_frequency_eV": 1.34, "highest_plasma_frequency_eV": 2.22, "resistivity_times_mean_free_path_along_best_axis_1e-16_ohm_m2": 15.8, "resistivity_times_mean_free_path_along_worst_axis_1e-16_ohm_m2": 35.8}, "structure": {"cell": {"a": 7.414, "c": 5.076}, "sites": [["Ti", "6g", 0.2432, 0, 0.25], ["Cr", "4d", "1/3", "2/3", 0], ["Ge", "6g", 0.604, 0, 0.25]], "relaxed_in": "r²SCAN", "starting_structure": "a calculated one, made by putting other elements into a structure from the Materials Project or the Crystallography Open Database and relaxing it with the learned potential PET-OMat"}, "ground_state": {"method": "r²SCAN", "program": "dft", "energy_above_hull_meV_per_atom": 30, "magnetic_order": "antiferromagnetic"}, "notes_on_the_results": {"notes": ["The plasma frequency is 1.34 eV in the ab plane and 2.22 along c, with a root mean square of 1.68. On their own k-mesh, these sums have 1.02 states per eV and atom at the Fermi level.", "The resistivity times λ is 35.8 × 10⁻¹⁶ Ω m² in the ab plane and 15.8 along c, with a harmonic mean of 25.2."]}, "run_times": {"this_property": ["r²SCAN single point with band energies, 8 runs (16 atoms, 490 k-points, spin-polarised): from 23 s (bands at 56 k-points) to 96 s (bands at 320 k-points) on 16 vCPUs, summing to 6.2 min.", "BoltzTraP2, band interpolation and Boltzmann transport, 4 runs (16 atoms): from 7 s (18 bands, 56 irreducible k-points) to 14 s (22 bands, 864 irreducible k-points) on 4 vCPUs (AMD EPYC), summing to 37 s.", "Together these used 1.7 vCPU-hours."]}}